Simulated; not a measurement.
{"series": "The ions of HfCl2(NH2)ₙ, in the gas", "what_changes": "the number of NH2 ligands, n", "about": "These values are gathered from the members' own records, and the series may have further members that aren't given here. A pair of members is compared in the methods that have both. The methods disagree on it if two put it in opposite orders, each by more than any stated margin, and it's otherwise too close to tell if one is within that margin. Signs are counted likewise. A percentage is null where the mean size is within the margin. Agreement between methods doesn't show that they're right.", "quantities": [{"quantity": "the vertical ionisation energy, in eV", "methods_and_checks": ["Single points in PySCF, in a triple-zeta basis with diffuse functions (quadruple zeta for CCSD(T)), on ωB97X-D3(BJ) structures, with a shared spin–orbit shift and, unless the value is vertical, zero-point energy. A member may never have been made. The check that follows covers only the members that are marked as within it. On 24 measured vertical ionisation energies of transition metals' compounds (d⁰ and d¹⁰ halides and oxides, metallocenes and two carbonyls), ωB97M-V is off by a mean of 0.22 eV (2.3%), which passes the limit of 5% that was set beforehand, as do its trends."], "members": [{"member": "HfCl2", "note": "In the reference determinant of CCSD(T), HfCl2 is a mixture of spins (⟨S²⟩ is 0.51, against 0.00 for a pure singlet), which makes CCSD(T) and B2GP-PLYP-D3(BJ) less sure.", "ωB97M-V": 8.28, "PBE0-D3(BJ)": 8.09, "r²SCAN-D4": 8.15, "B2GP-PLYP-D3(BJ)": 8.03, "CCSD(T)": 8.15}, {"member": "HfCl2(NH2)", "ωB97M-V": 7.3, "PBE0-D3(BJ)": 7.34, "r²SCAN-D4": 7.39, "B2GP-PLYP-D3(BJ)": 7.28, "CCSD(T)": 7.29}, {"member": "HfCl2(NH2)2", "ωB97M-V": 9.94, "PBE0-D3(BJ)": 9.68, "r²SCAN-D4": 9.43, "B2GP-PLYP-D3(BJ)": 9.88, "CCSD(T)": 9.97}], "agreement": {"margin": 0.05, "all methods": {"on_each_member's_sign": {"agree": 3, "disagree": 0}, "on_each_pair's_order": {"agree": 3, "disagree": 0}}, "PBE0-D3(BJ) against ωB97M-V": {"on_each_member's_sign": {"agree": 3, "disagree": 0}, "on_each_pair's_order": {"agree": 3, "disagree": 0}, "mean_difference": -0.137, "mean_absolute_difference_as_percent_of_the_mean_size": 1.9, "mean_absolute_difference_in_changes_between_members_as_percent_of_their_mean_size": 11.4}, "r²SCAN-D4 against ωB97M-V": {"on_each_member's_sign": {"agree": 3, "disagree": 0}, "on_each_pair's_order": {"agree": 3, "disagree": 0}, "mean_difference": -0.183, "mean_absolute_difference_as_percent_of_the_mean_size": 2.9, "mean_absolute_difference_in_changes_between_members_as_percent_of_their_mean_size": 22.7}, "B2GP-PLYP-D3(BJ) against ωB97M-V": {"on_each_member's_sign": {"agree": 3, "disagree": 0}, "on_each_pair's_order": {"agree": 3, "disagree": 0}, "mean_difference": -0.11, "mean_absolute_difference_as_percent_of_the_mean_size": 1.3, "mean_absolute_difference_in_changes_between_members_as_percent_of_their_mean_size": 8.7}, "CCSD(T) against ωB97M-V": {"on_each_member's_sign": {"agree": 3, "disagree": 0}, "on_each_pair's_order": {"agree": 3, "disagree": 0}, "mean_difference": -0.0367, "mean_absolute_difference_as_percent_of_the_mean_size": 0.7, "mean_absolute_difference_in_changes_between_members_as_percent_of_their_mean_size": 6.1}}}, {"quantity": "the adiabatic ionisation energy, in eV", "methods_and_checks": ["Single points in PySCF, in a triple-zeta basis with diffuse functions (quadruple zeta for CCSD(T)), on ωB97X-D3(BJ) structures, with a shared spin–orbit shift and, unless the value is vertical, zero-point energy. A member may never have been made. Each ion has the lowest form that any start reached. Other isomers weren't searched for, and may lie lower. The check that follows covers only the members that are marked as within it. On 23 measured adiabatic ionisation energies of transition metals' compounds (small oxides, carbonyls, Cp compounds and three monofluorides), ωB97M-V is off by a mean of 0.22 eV (2.9%), which passes the limit of 5% that was set beforehand, as do its trends."], "members": [{"member": "HfCl2", "note": "In the reference determinant of CCSD(T), HfCl2 is a mixture of spins (⟨S²⟩ is 0.51, against 0.00 for a pure singlet), which makes CCSD(T) and B2GP-PLYP-D3(BJ) less sure.", "ωB97M-V": 7.66, "PBE0-D3(BJ)": 7.4, "r²SCAN-D4": 7.34, "B2GP-PLYP-D3(BJ)": 7.46, "CCSD(T)": 7.61}, {"member": "HfCl2(NH2)", "ωB97M-V": 7.09, "PBE0-D3(BJ)": 7.08, "r²SCAN-D4": 7.12, "B2GP-PLYP-D3(BJ)": 7.08, "CCSD(T)": 7.12}, {"member": "HfCl2(NH2)2", "ωB97M-V": 9.23, "PBE0-D3(BJ)": 8.96, "r²SCAN-D4": 8.82, "B2GP-PLYP-D3(BJ)": 9.17, "CCSD(T)": 9.24}], "agreement": {"margin": 0.05, "all methods": {"on_each_member's_sign": {"agree": 3, "disagree": 0}, "on_each_pair's_order": {"agree": 3, "disagree": 0}}, "PBE0-D3(BJ) against ωB97M-V": {"on_each_member's_sign": {"agree": 3, "disagree": 0}, "on_each_pair's_order": {"agree": 3, "disagree": 0}, "mean_difference": -0.18, "mean_absolute_difference_as_percent_of_the_mean_size": 2.3, "mean_absolute_difference_in_changes_between_members_as_percent_of_their_mean_size": 12.1}, "r²SCAN-D4 against ωB97M-V": {"on_each_member's_sign": {"agree": 3, "disagree": 0}, "on_each_pair's_order": {"agree": 3, "disagree": 0}, "mean_difference": -0.233, "mean_absolute_difference_as_percent_of_the_mean_size": 3.2, "mean_absolute_difference_in_changes_between_members_as_percent_of_their_mean_size": 20.6}, "B2GP-PLYP-D3(BJ) against ωB97M-V": {"on_each_member's_sign": {"agree": 3, "disagree": 0}, "on_each_pair's_order": {"agree": 3, "disagree": 0}, "mean_difference": -0.09, "mean_absolute_difference_as_percent_of_the_mean_size": 1.1, "mean_absolute_difference_in_changes_between_members_as_percent_of_their_mean_size": 8.9}, "CCSD(T) against ωB97M-V": {"on_each_member's_sign": {"agree": 3, "disagree": 0}, "on_each_pair's_order": {"agree": 3, "disagree": 0}, "mean_difference": -0.00333, "mean_absolute_difference_as_percent_of_the_mean_size": 0.4, "mean_absolute_difference_in_changes_between_members_as_percent_of_their_mean_size": 3.7}}}, {"quantity": "the adiabatic electron affinity, in eV", "methods_and_checks": ["Single points in PySCF, in a triple-zeta basis with diffuse functions (quadruple zeta for CCSD(T)), on ωB97X-D3(BJ) structures, with a shared spin–orbit shift and, unless the value is vertical, zero-point energy. A member may never have been made. Each ion has the lowest form that any start reached. Other isomers weren't searched for, and may lie lower. The check that follows covers only the members that are marked as within it. On 36 measured adiabatic electron affinities of transition metals' compounds (mostly oxides and carbonyls, with only two halides), ωB97M-V is off by a mean of 0.20 eV (9.8%), which passes the limit of 12% that was set beforehand, as do its trends."], "members": [{"member": "HfCl2", "note": "In the reference determinant of CCSD(T), HfCl2 is a mixture of spins (⟨S²⟩ is 0.51, against 0.00 for a pure singlet), which makes CCSD(T) and B2GP-PLYP-D3(BJ) less sure.", "ωB97M-V": 1.25, "PBE0-D3(BJ)": 1.28, "r²SCAN-D4": 1.24, "B2GP-PLYP-D3(BJ)": 1.35, "CCSD(T)": 1.35}, {"member": "HfCl2(NH2)", "ωB97M-V": 0.94, "PBE0-D3(BJ)": 0.82, "r²SCAN-D4": 0.74, "B2GP-PLYP-D3(BJ)": 0.98, "CCSD(T)": 1.09}, {"member": "HfCl2(NH2)2", "ωB97M-V": 0.2, "PBE0-D3(BJ)": 0.16, "r²SCAN-D4": 0.2, "B2GP-PLYP-D3(BJ)": 0.17, "CCSD(T)": 0.27}], "agreement": {"margin": 0.05, "all methods": {"on_each_member's_sign": {"agree": 3, "disagree": 0}, "on_each_pair's_order": {"agree": 3, "disagree": 0}}, "PBE0-D3(BJ) against ωB97M-V": {"on_each_member's_sign": {"agree": 3, "disagree": 0}, "on_each_pair's_order": {"agree": 3, "disagree": 0}, "mean_difference": -0.0433, "mean_absolute_difference_as_percent_of_the_mean_size": 7.9, "mean_absolute_difference_in_changes_between_members_as_percent_of_their_mean_size": 14.3}, "r²SCAN-D4 against ωB97M-V": {"on_each_member's_sign": {"agree": 3, "disagree": 0}, "on_each_pair's_order": {"agree": 3, "disagree": 0}, "mean_difference": -0.07, "mean_absolute_difference_as_percent_of_the_mean_size": 8.8, "mean_absolute_difference_in_changes_between_members_as_percent_of_their_mean_size": 19.0}, "B2GP-PLYP-D3(BJ) against ωB97M-V": {"on_each_member's_sign": {"agree": 3, "disagree": 0}, "on_each_pair's_order": {"agree": 3, "disagree": 0}, "mean_difference": 0.0367, "mean_absolute_difference_as_percent_of_the_mean_size": 7.1, "mean_absolute_difference_in_changes_between_members_as_percent_of_their_mean_size": 12.4}, "CCSD(T) against ωB97M-V": {"on_each_member's_sign": {"agree": 3, "disagree": 0}, "on_each_pair's_order": {"agree": 3, "disagree": 0}, "mean_difference": 0.107, "mean_absolute_difference_as_percent_of_the_mean_size": 13.4, "mean_absolute_difference_in_changes_between_members_as_percent_of_their_mean_size": 7.6}}}, {"quantity": "the peak of the total cross section for ionisation by electrons, in Å²", "methods_and_checks": ["The binary-encounter-Bethe (BEB) model, on PySCF's Hartree–Fock orbitals with its threshold moved to DFT's ionisation energy, or on G₀W₀'s levels from ωB97X-D3(BJ). Both have core potentials beyond Ne. On 1 measured peak cross section of a transition metal's compound, BEB on Hartree–Fock's levels is off by 0.30 Å² (2.0%), but that is too few to judge."], "members": [{"member": "HfCl2", "note": "In the reference determinant of CCSD(T), HfCl2 is a mixture of spins (⟨S²⟩ is 0.51, against 0.00 for a pure singlet), which makes CCSD(T) and B2GP-PLYP-D3(BJ) less sure.", "BEB on Hartree–Fock's levels": 11.0, "BEB on G₀W₀'s levels": 12.1}, {"member": "HfCl2(NH2)", "BEB on Hartree–Fock's levels": 12.9, "BEB on G₀W₀'s levels": 14.5}, {"member": "HfCl2(NH2)2", "BEB on Hartree–Fock's levels": 14.9, "BEB on G₀W₀'s levels": 16.9}], "agreement": {"BEB on G₀W₀'s levels against BEB on Hartree–Fock's levels": {"on_each_member's_sign": {"agree": 3, "disagree": 0}, "on_each_pair's_order": {"agree": 3, "disagree": 0}, "mean_difference": 1.57, "mean_absolute_difference_as_percent_of_the_mean_size": 12.1, "mean_absolute_difference_in_changes_between_members_as_percent_of_their_mean_size": 23.1}}}, {"quantity": "the mean static electronic polarisability, in Å³", "methods_and_checks": ["ωB97M-V without its VV10 term, in PySCF, with all electrons in x2c-TZVPPall and diffuse functions. The polarisability is the electronic part alone, from the dipole in small static fields. The check that follows covers only the members that are marked as within it. On 16 measured polarisabilities (of hydrides, halides, three metallocenes and OsO4), ωB97M-V is off by a mean of 0.31 Å³ (3.6%), which passes the limit of 6% that was set beforehand, as do its trends."], "members": [{"member": "HfCl2", "note": "In the reference determinant of CCSD(T), HfCl2 is a mixture of spins (⟨S²⟩ is 0.51, against 0.00 for a pure singlet), which makes CCSD(T) and B2GP-PLYP-D3(BJ) less sure.", "ωB97M-V": 12.6}, {"member": "HfCl2(NH2)", "ωB97M-V": 12.4}, {"member": "HfCl2(NH2)2", "ωB97M-V": 12.8}]}]}